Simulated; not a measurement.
{"material": "amorphous Hf₀.₈Si₀.₂O₁.₄₅N₀.₃₆ on 4H-SiC", "family": "amorphous insulators on GaN and silicon carbide", "design": {"channel": "4H-SiC", "host": "Hf", "guest": "Si", "share": 0.2, "nitrogen": 0.2}, "what": "one periodic stack of amorphous Hf₀.₈Si₀.₂O₁.₄₅N₀.₃₆ and 4H-SiC(0001), with two interfaces", "formula": "Hf28C120H24N14O61Si127", "method": "Quenched from the melt with the learned potential PET-MAD, and partly relaxed in r²SCAN with the channel's inner planes held. The barriers use this stack's line-up, HSE06 edges for the channel, and dielectric-dependent PBE0 edges for the vibrating glass. The channel is two mirrored halves, whose backs are capped with hydrogen and face each other across a gap.", "check_against_measurements": {"summary": "Barriers for holes were compared with 18 photoemission values from three groups, mostly of simple oxides on GaN. A change of insulator within one group's values was 0.63 eV off, against 1.03 eV for predicting no change, but among the metal oxides alone it was hardly better than predicting no change. Barriers for electrons failed the same check (1.6 eV off, no better than no change), and oxynitrides, the interface's own dipole and the other properties are unchecked.", "properties": {"barrier for holes": {"bar": "missed, with an error in a change of 0.63 eV, where 0.5 was allowed and predicting no change gives 1.03", "least_change_taken_as_resolved": "0.65 eV"}}, "failed": {"barrier for electrons": "an error in a change of 1.63 eV, against a bar of 0.50 and 1.60 for predicting no change"}}, "known_limit": "Against 12 measured cases on GaN and SiC, ten of this method's conduction edges were within about 0.8 eV, as often high as low. MgO's was about 3 eV too low, and that of an oxide of Al and Ti 1.5 eV too high. So a change in the barrier for electrons between insulators was no better than predicting none.", "caveats": ["By our own rule, a cell is partly crystallised if its cations' strongest Bragg peak is over half a perfect crystal's. Glassy ones have 0.15 to 0.4 of it, and some lie between.", "The hybrid's gaps of these glasses can miss those of real films by about 2 eV either way. Silica's is 9.9 eV against a measured 8.9 (Afanas'ev and Stesmans, 2000), and MgO's barriers on GaN are 2.3 eV for holes and 0.1 for electrons, against a measured 1.2 and 2.8 (Supardan and colleagues, 2019)."], "against_photoemission": "This very pair wasn't compared. In the check's HfO₂ on 4H-SiC, the insulator's conduction edge over the channel's valence edge is 0.23 eV above one group's measured value, and the barrier for holes is 0.57 eV above one group's measured value. Nitrogen moves the valence edge, and this design may miss by another amount.", "quench_ps": 13.8, "partly_crystallised": false, "strongest_bragg_peak_of_the_cations": 0.48, "barriers_ev": {"electrons": 0.828, "holes": 1.325}, "r2scan_gap_at_one_k_point_ev": 3.05, "largest_force_left_ev_angstrom": 0.064, "structure_from_learned_potential": {"lattice_angstrom": [[9.228, 5.328, 0.0], [-9.228, 5.328, 0.0], [0.0, 0.0, 43.691]], "sites_fractional": [["Si", 0.9963, 0.5025, 0.6296], ["Si", 0.1643, 0.8315, 0.627], ["Si", 0.9965, 0.9997, 0.626], ["Si", 0.1653, 0.331, 0.6287], ["Si", 0.3337, 0.6642, 0.6279], ["Si", 0.3278, 0.1614, 0.6245], ["Si", 0.4939, 0.4923, 0.6269], ["Si", 0.664, 0.8363, 0.6273], ["Si", 0.4995, 0.0027, 0.6282], ["Si", 0.6591, 0.3329, 0.6271], ["Si", 0.8273, 0.6672, 0.6286], ["Si", 0.8303, 0.1677, 0.6279], ["C", 0.1647, 0.6645, 0.6139], ["C", 0.3314, 0.9974, 0.6124], ["C", 0.164, 0.1662, 0.6122], ["C", 0.3304, 0.4963, 0.613], ["C", 0.4972, 0.8352, 0.6136], ["C", 0.4952, 0.3296, 0.6117], ["C", 0.6603, 0.6644, 0.6137], ["C", 0.8307, 0.0017, 0.6125], ["C", 0.6643, 0.1685, 0.6133], ["C", 0.8286, 0.4998, 0.6144], ["C", 0.9962, 0.8308, 0.6133], ["C", 0.9993, 0.3351, 0.6149], ["Si", 0.1661, 0.6658, 0.5702], ["Si", 0.3333, 0.9993, 0.5693], ["Si", 0.1662, 0.1671, 0.5692], ["Si", 0.3327, 0.4992, 0.5698], ["Si", 0.4994, 0.8339, 0.57], ["Si", 0.4995, 0.3329, 0.5689], ["Si", 0.6653, 0.6662, 0.57], ["Si", 0.8327, 0.0005, 0.5696], ["Si", 0.6662, 0.1669, 0.5698], ["Si", 0.8326, 0.4999, 0.5702], ["Si", 0.9991, 0.8325, 0.5698], ["Si", 0.0002, 0.3341, 0.5705], ["C", 0.1667, 0.5, 0.5553], ["C", 0.3333, 0.8333, 0.5553], ["C", 0.1667, 1.0, 0.5553], ["C", 0.3333, 0.3333, 0.5553], ["C", 0.5, 0.6667, 0.5553], ["C", 0.5, 0.1667, 0.5553], ["C", 0.6667, 0.5, 0.5553], ["C", 0.8333, 0.8333, 0.5553], ["C", 0.6667, 1.0, 0.5553], ["C", 0.8333, 0.3333, 0.5553], ["C", 0.0, 0.6667, 0.5553], ["C", 0.0, 0.1667, 0.5553], ["Si", 0.1667, 0.5, 0.512], ["Si", 0.3333, 0.8333, 0.512], ["Si", 0.1667, 1.0, 0.512], ["Si", 0.3333, 0.3333, 0.512], ["Si", 0.5, 0.6667, 0.512], ["Si", 0.5, 0.1667, 0.512], ["Si", 0.6667, 0.5, 0.512], ["Si", 0.8333, 0.8333, 0.512], ["Si", 0.6667, 1.0, 0.512], ["Si", 0.8333, 0.3333, 0.512], ["Si", 0.0, 0.6667, 0.512], ["Si", 0.0, 0.1667, 0.512], ["C", 0.1667, 0.6667, 0.4975], ["C", 0.3333, 0.0, 0.4975], ["C", 0.1667, 0.1667, 0.4975], ["C", 0.3333, 0.5, 0.4975], ["C", 0.5, 0.8333, 0.4975], ["C", 0.5, 0.3333, 0.4975], ["C", 0.6667, 0.6667, 0.4975], ["C", 0.8333, 0.0, 0.4975], ["C", 0.6667, 0.1667, 0.4975], ["C", 0.8333, 0.5, 0.4975], ["C", 0.0, 0.8333, 0.4975], ["C", 0.0, 0.3333, 0.4975], ["Si", 0.1667, 0.6667, 0.4543], ["Si", 0.3333, 0.0, 0.4543], ["Si", 0.1667, 0.1667, 0.4543], ["Si", 0.3333, 0.5, 0.4543], ["Si", 0.5, 0.8333, 0.4543], ["Si", 0.5, 0.3333, 0.4543], ["Si", 0.6667, 0.6667, 0.4543], ["Si", 0.8333, 0.0, 0.4543], ["Si", 0.6667, 0.1667, 0.4543], ["Si", 0.8333, 0.5, 0.4543], ["Si", 0.0, 0.8333, 0.4543], ["Si", 0.0, 0.3333, 0.4543], ["C", 1.0, 0.5, 0.4401], ["C", 0.1667, 0.8333, 0.4401], ["C", 0.0, 0.0, 0.4401], ["C", 0.1667, 0.3333, 0.4401], ["C", 0.3333, 0.6667, 0.4401], ["C", 0.3333, 0.1667, 0.4401], ["C", 0.5, 0.5, 0.4401], ["C", 0.6667, 0.8333, 0.4401], ["C", 0.5, 1.0, 0.4401], ["C", 0.6667, 0.3333, 0.4401], ["C", 0.8333, 0.6667, 0.4401], ["C", 0.8333, 0.1667, 0.4401], ["Si", 1.0, 0.5, 0.3967], ["Si", 0.1667, 0.8333, 0.3967], ["Si", 0.0, 0.0, 0.3967], ["Si", 0.1667, 0.3333, 0.3967], ["Si", 0.3333, 0.6667, 0.3967], ["Si", 0.3333, 0.1667, 0.3967], ["Si", 0.5, 0.5, 0.3967], ["Si", 0.6667, 0.8333, 0.3967], ["Si", 0.5, 1.0, 0.3967], ["Si", 0.6667, 0.3333, 0.3967], ["Si", 0.8333, 0.6667, 0.3967], ["Si", 0.8333, 0.1667, 0.3967], ["C", 0.1667, 0.6667, 0.3823], ["C", 0.3333, 0.0, 0.3823], ["C", 0.1667, 0.1667, 0.3823], ["C", 0.3333, 0.5, 0.3823], ["C", 0.5, 0.8333, 0.3823], ["C", 0.5, 0.3333, 0.3823], ["C", 0.6667, 0.6667, 0.3823], ["C", 0.8333, 0.0, 0.3823], ["C", 0.6667, 0.1667, 0.3823], ["C", 0.8333, 0.5, 0.3823], ["C", 0.0, 0.8333, 0.3823], ["C", 0.0, 0.3333, 0.3823], ["H", 0.1667, 0.6667, 0.3578], ["H", 0.3333, 0.0, 0.3578], ["H", 0.1667, 0.1667, 0.3578], ["H", 0.3333, 0.5, 0.3578], ["H", 0.5, 0.8333, 0.3578], ["H", 0.5, 0.3333, 0.3578], ["H", 0.6667, 0.6667, 0.3578], ["H", 0.8333, 0.0, 0.3578], ["H", 0.6667, 0.1667, 0.3578], ["H", 0.8333, 0.5, 0.3578], ["H", 0.0, 0.8333, 0.3578], ["H", 0.0, 0.3333, 0.3578], ["Si", 0.999, 0.5054, 0.9994], ["Si", 0.1665, 0.8364, 1.0], ["Si", 0.0041, 0.0065, 0.9985], ["Si", 0.1658, 0.3376, 0.0004], ["Si", 0.3346, 0.6733, 0.9992], ["Si", 0.3373, 0.1731, 0.0002], ["Si", 0.5004, 0.5043, 0.0012], ["Si", 0.6665, 0.8394, 0.0004], ["Si", 0.504, 0.004, 0.0005], ["Si", 0.667, 0.3364, 0.9989], ["Si", 0.829, 0.6722, 0.9993], ["Si", 0.8341, 0.1718, 0.9978], ["C", 0.167, 0.6699, 0.014], ["C", 0.3354, 0.0042, 0.0136], ["C", 0.1687, 0.1716, 0.0142], ["C", 0.3325, 0.5038, 0.0137], ["C", 0.5006, 0.8372, 0.015], ["C", 0.5029, 0.3381, 0.0143], ["C", 0.6658, 0.672, 0.0151], ["C", 0.8357, 0.0057, 0.0133], ["C", 0.6691, 0.1721, 0.0139], ["C", 0.8315, 0.505, 0.0135], ["C", 0.9986, 0.837, 0.0137], ["C", 0.9995, 0.3372, 0.0138], ["Si", 0.1667, 0.6671, 0.0573], ["Si", 0.3337, 0.0006, 0.0573], ["Si", 0.1667, 0.1673, 0.0575], ["Si", 0.3329, 0.5006, 0.0575], ["Si", 0.5001, 0.8339, 0.0578], ["Si", 0.5009, 0.3341, 0.0577], ["Si", 0.6669, 0.6678, 0.0579], ["Si", 0.8339, 0.0012, 0.057], ["Si", 0.6676, 0.1679, 0.0573], ["Si", 0.8328, 0.5009, 0.0572], ["Si", 0.9993, 0.8338, 0.0572], ["Si", 0.9996, 0.3337, 0.0573], ["C", 0.1667, 0.5, 0.0719], ["C", 0.3333, 0.8333, 0.0719], ["C", 0.1667, 1.0, 0.0719], ["C", 0.3333, 0.3333, 0.0719], ["C", 0.5, 0.6667, 0.0719], ["C", 0.5, 0.1667, 0.0719], ["C", 0.6667, 0.5, 0.0719], ["C", 0.8333, 0.8333, 0.0719], ["C", 0.6667, 1.0, 0.0719], ["C", 0.8333, 0.3333, 0.0719], ["C", 0.0, 0.6667, 0.0719], ["C", 0.0, 0.1667, 0.0719], ["Si", 0.1667, 0.5, 0.1153], ["Si", 0.3333, 0.8333, 0.1153], ["Si", 0.1667, 1.0, 0.1153], ["Si", 0.3333, 0.3333, 0.1153], ["Si", 0.5, 0.6667, 0.1153], ["Si", 0.5, 0.1667, 0.1153], ["Si", 0.6667, 0.5, 0.1153], ["Si", 0.8333, 0.8333, 0.1153], ["Si", 0.6667, 1.0, 0.1153], ["Si", 0.8333, 0.3333, 0.1153], ["Si", 0.0, 0.6667, 0.1153], ["Si", 0.0, 0.1667, 0.1153], ["C", 0.1667, 0.6667, 0.1297], ["C", 0.3333, 0.0, 0.1297], ["C", 0.1667, 0.1667, 0.1297], ["C", 0.3333, 0.5, 0.1297], ["C", 0.5, 0.8333, 0.1297], ["C", 0.5, 0.3333, 0.1297], ["C", 0.6667, 0.6667, 0.1297], ["C", 0.8333, 0.0, 0.1297], ["C", 0.6667, 0.1667, 0.1297], ["C", 0.8333, 0.5, 0.1297], ["C", 0.0, 0.8333, 0.1297], ["C", 0.0, 0.3333, 0.1297], ["Si", 0.1667, 0.6667, 0.1729], ["Si", 0.3333, 0.0, 0.1729], ["Si", 0.1667, 0.1667, 0.1729], ["Si", 0.3333, 0.5, 0.1729], ["Si", 0.5, 0.8333, 0.1729], ["Si", 0.5, 0.3333, 0.1729], ["Si", 0.6667, 0.6667, 0.1729], ["Si", 0.8333, 0.0, 0.1729], ["Si", 0.6667, 0.1667, 0.1729], ["Si", 0.8333, 0.5, 0.1729], ["Si", 0.0, 0.8333, 0.1729], ["Si", 0.0, 0.3333, 0.1729], ["C", 1.0, 0.5, 0.1872], ["C", 0.1667, 0.8333, 0.1872], ["C", 0.0, 0.0, 0.1872], ["C", 0.1667, 0.3333, 0.1872], ["C", 0.3333, 0.6667, 0.1872], ["C", 0.3333, 0.1667, 0.1872], ["C", 0.5, 0.5, 0.1872], ["C", 0.6667, 0.8333, 0.1872], ["C", 0.5, 1.0, 0.1872], ["C", 0.6667, 0.3333, 0.1872], ["C", 0.8333, 0.6667, 0.1872], ["C", 0.8333, 0.1667, 0.1872], ["Si", 1.0, 0.5, 0.2305], ["Si", 0.1667, 0.8333, 0.2305], ["Si", 0.0, 0.0, 0.2305], ["Si", 0.1667, 0.3333, 0.2305], ["Si", 0.3333, 0.6667, 0.2305], ["Si", 0.3333, 0.1667, 0.2305], ["Si", 0.5, 0.5, 0.2305], ["Si", 0.6667, 0.8333, 0.2305], ["Si", 0.5, 1.0, 0.2305], ["Si", 0.6667, 0.3333, 0.2305], ["Si", 0.8333, 0.6667, 0.2305], ["Si", 0.8333, 0.1667, 0.2305], ["C", 0.1667, 0.6667, 0.245], ["C", 0.3333, 0.0, 0.245], ["C", 0.1667, 0.1667, 0.245], ["C", 0.3333, 0.5, 0.245], ["C", 0.5, 0.8333, 0.245], ["C", 0.5, 0.3333, 0.245], ["C", 0.6667, 0.6667, 0.245], ["C", 0.8333, 0.0, 0.245], ["C", 0.6667, 0.1667, 0.245], ["C", 0.8333, 0.5, 0.245], ["C", 0.0, 0.8333, 0.245], ["C", 0.0, 0.3333, 0.245], ["H", 0.1667, 0.6667, 0.2694], ["H", 0.3333, 0.0, 0.2694], ["H", 0.1667, 0.1667, 0.2694], ["H", 0.3333, 0.5, 0.2694], ["H", 0.5, 0.8333, 0.2694], ["H", 0.5, 0.3333, 0.2694], ["H", 0.6667, 0.6667, 0.2694], ["H", 0.8333, 0.0, 0.2694], ["H", 0.6667, 0.1667, 0.2694], ["H", 0.8333, 0.5, 0.2694], ["H", 0.0, 0.8333, 0.2694], ["H", 0.0, 0.3333, 0.2694], ["O", 0.7669, 0.6878, 0.739], ["Si", 0.128, 0.203, 0.8726], ["O", 0.8179, 0.1742, 0.6652], ["Hf", 0.1077, 0.1253, 0.6991], ["O", 0.6343, 0.3853, 0.8269], ["Hf", 0.7458, 0.7663, 0.6951], ["N", 0.9609, 0.8655, 0.7921], ["O", 0.0138, 0.6715, 0.7202], ["N", 0.8326, 0.17, 0.9579], ["O", 0.0074, 0.1539, 0.9028], ["O", 0.5047, 0.023, 0.6663], ["O", 0.5405, 0.3974, 0.761], ["Si", 0.3848, 0.0216, 0.8045], ["O", 0.2207, 0.8536, 0.8634], ["O", 0.3318, 0.1583, 0.6634], ["N", 0.2829, 0.3214, 0.8922], ["Hf", 0.4742, 0.8312, 0.9303], ["Hf", 0.358, 0.1935, 0.7523], ["O", 0.5674, 0.6609, 0.913], ["O", 0.0474, 0.228, 0.7262], ["O", 0.1589, 0.8371, 0.9631], ["O", 0.0997, 0.4091, 0.7827], ["N", 0.0185, 0.0178, 0.9588], ["O", 0.3763, 0.8614, 0.7228], ["O", 0.5384, 0.6433, 0.7113], ["O", 0.1779, 0.8405, 0.6642], ["O", 0.1346, 0.4752, 0.9005], ["O", 0.5599, 0.2319, 0.8905], ["Hf", 0.7742, 0.0591, 0.8604], ["O", 0.9243, 0.9306, 0.7171], ["O", 0.4775, 0.4521, 0.6649], ["N", 0.367, 0.8617, 0.7957], ["O", 0.2297, 0.2575, 0.7794], ["O", 0.3332, 0.4917, 0.7445], ["Hf", 0.7282, 0.714, 0.8739], ["O", 0.8133, 0.6723, 0.6659], ["O", 0.9553, 0.5089, 0.8537], ["O", 0.161, 0.3358, 0.9614], ["Si", 0.4625, 0.3001, 0.6832], ["O", 0.3445, 0.3069, 0.7096], ["Hf", 0.5102, 0.9388, 0.7566], ["Si", 0.6388, 0.6663, 0.9471], ["O", 0.6729, 0.8483, 0.6642], ["O", 0.8695, 0.5771, 0.7867], ["N", 0.2328, 0.5686, 0.8427], ["O", 0.9837, 0.5146, 0.6668], ["Si", 0.0085, 0.5303, 0.7041], ["O", 0.8354, 0.3078, 0.7898], ["Hf", 0.089, 0.0821, 0.8102], ["Si", 0.2549, 0.4234, 0.7766], ["Hf", 0.1388, 0.6538, 0.8764], ["O", 0.5215, 0.0051, 0.9631], ["O", 0.6664, 0.3312, 0.9603], ["Si", 0.8542, 0.6946, 0.8075], ["O", 0.8677, 0.376, 0.7184], ["O", 0.1725, 0.0922, 0.8537], ["O", 0.4249, 0.9831, 0.9124], ["Hf", 0.901, 0.2308, 0.7534], ["O", 0.3503, 0.7188, 0.8961], ["N", 0.6828, 0.0078, 0.9036], ["N", 0.1981, 0.0166, 0.7261], ["N", 0.9871, 0.5014, 0.9605], ["Hf", 0.732, 0.3872, 0.8654], ["O", 0.7933, 0.2441, 0.8482], ["O", 0.8591, 0.8484, 0.907], ["O", 0.9131, 0.0897, 0.7857], ["O", 0.6246, 0.9345, 0.8284], ["Hf", 0.3193, 0.9638, 0.6948], ["O", 0.0015, 0.0102, 0.6627], ["Hf", 0.5592, 0.6078, 0.7574], ["O", 0.3445, 0.6485, 0.6644], ["O", 0.493, 0.1949, 0.7106], ["Hf", 0.6918, 0.3749, 0.7866], ["Hf", 0.3447, 0.5374, 0.8803], ["O", 0.0063, 0.6732, 0.91], ["Hf", 0.834, 0.0025, 0.9339], ["N", 0.8045, 0.6714, 0.9584], ["Hf", 0.3448, 0.0521, 0.8778], ["Hf", 0.0061, 0.3598, 0.9343], ["Hf", 0.0352, 0.8554, 0.932], ["Hf", 0.8304, 0.5155, 0.9343], ["O", 0.5112, 0.5192, 0.9636], ["O", 0.392, 0.5361, 0.7973], ["O", 0.6262, 0.325, 0.6658], ["Hf", 0.6281, 0.1574, 0.9269], ["O", 0.8247, 0.3424, 0.9097], ["O", 0.8463, 0.6702, 0.8441], ["N", 0.5732, 0.801, 0.7725], ["O", 0.5303, 0.6634, 0.8543], ["O", 0.7209, 0.5329, 0.8953], ["O", 0.5034, 0.1349, 0.7758], ["Hf", 0.2125, 0.2027, 0.9345], ["Hf", 0.4242, 0.7255, 0.8182], ["O", 0.1761, 0.3248, 0.6667], ["O", 0.3482, 0.1935, 0.9629], ["Hf", 0.3162, 0.5042, 0.6969], ["O", 0.4435, 0.0926, 0.837], ["N", 0.7021, 0.0946, 0.7348], ["Hf", 0.9883, 0.8178, 0.7437], ["O", 0.1894, 0.0288, 0.9107], ["N", 0.0351, 0.2205, 0.8424], ["O", 0.6915, 0.6709, 0.7994], ["O", 0.8351, 0.9125, 0.8457], ["Hf", 0.7556, 0.8916, 0.7996], ["O", 0.3467, 0.6899, 0.9621], ["Hf", 0.695, 0.194, 0.6961], ["O", 0.1529, 0.5264, 0.7115], ["O", 0.257, 0.0545, 0.7926], ["N", 0.66, 0.8296, 0.96], ["Hf", 0.008, 0.387, 0.8267]]}, "structure_after_r2scan": {"lattice_angstrom": [[9.228, 5.328, 0.0], [-9.228, 5.328, 0.0], [0.0, 0.0, 43.691]], "sites_fractional": [["Si", 0.9975, 0.5006, 0.6295], ["Si", 0.1656, 0.8302, 0.6271], ["Si", 0.9974, 0.9984, 0.6261], ["Si", 0.1665, 0.3294, 0.6287], ["Si", 0.3346, 0.6622, 0.6281], ["Si", 0.3287, 0.1599, 0.6244], ["Si", 0.4953, 0.491, 0.6269], ["Si", 0.6652, 0.8347, 0.6274], ["Si", 0.5007, 0.001, 0.6279], ["Si", 0.6606, 0.3317, 0.6269], ["Si", 0.8289, 0.6661, 0.6285], ["Si", 0.8315, 0.1663, 0.6278], ["C", 0.1658, 0.6632, 0.614], ["C", 0.3324, 0.9963, 0.6123], ["C", 0.1649, 0.1647, 0.6123], ["C", 0.3316, 0.4952, 0.6131], ["C", 0.4981, 0.8332, 0.6137], ["C", 0.4962, 0.3283, 0.6116], ["C", 0.6616, 0.6632, 0.6137], ["C", 0.8316, 0.0004, 0.6125], ["C", 0.6656, 0.1674, 0.6132], ["C", 0.83, 0.4987, 0.6144], ["C", 0.9976, 0.8301, 0.6133], ["C", 0.0003, 0.3339, 0.6149], ["Si", 0.1664, 0.6656, 0.5703], ["Si", 0.3334, 0.999, 0.5693], ["Si", 0.1663, 0.1667, 0.5693], ["Si", 0.3329, 0.4989, 0.5699], ["Si", 0.4995, 0.8335, 0.5701], ["Si", 0.4995, 0.3326, 0.5689], ["Si", 0.6654, 0.6659, 0.5701], ["Si", 0.8329, 0.0003, 0.5696], ["Si", 0.6664, 0.1667, 0.5698], ["Si", 0.8329, 0.4997, 0.5703], ["Si", 0.9993, 0.8323, 0.5699], ["Si", 0.0005, 0.3338, 0.5706], ["C", 0.1667, 0.5, 0.5553], ["C", 0.3333, 0.8333, 0.5553], ["C", 0.1667, 1.0, 0.5553], ["C", 0.3333, 0.3333, 0.5553], ["C", 0.5, 0.6667, 0.5553], ["C", 0.5, 0.1667, 0.5553], ["C", 0.6667, 0.5, 0.5553], ["C", 0.8333, 0.8333, 0.5553], ["C", 0.6667, 1.0, 0.5553], ["C", 0.8333, 0.3333, 0.5553], ["C", 0.0, 0.6667, 0.5553], ["C", 0.0, 0.1667, 0.5553], ["Si", 0.1667, 0.5, 0.512], ["Si", 0.3333, 0.8333, 0.512], ["Si", 0.1667, 1.0, 0.512], ["Si", 0.3333, 0.3333, 0.512], ["Si", 0.5, 0.6667, 0.512], ["Si", 0.5, 0.1667, 0.512], ["Si", 0.6667, 0.5, 0.512], ["Si", 0.8333, 0.8333, 0.512], ["Si", 0.6667, 1.0, 0.512], ["Si", 0.8333, 0.3333, 0.512], ["Si", 0.0, 0.6667, 0.512], ["Si", 0.0, 0.1667, 0.512], ["C", 0.1667, 0.6667, 0.4975], ["C", 0.3333, 0.0, 0.4975], ["C", 0.1667, 0.1667, 0.4975], ["C", 0.3333, 0.5, 0.4975], ["C", 0.5, 0.8333, 0.4975], ["C", 0.5, 0.3333, 0.4975], ["C", 0.6667, 0.6667, 0.4975], ["C", 0.8333, 0.0, 0.4975], ["C", 0.6667, 0.1667, 0.4975], ["C", 0.8333, 0.5, 0.4975], ["C", 0.0, 0.8333, 0.4975], ["C", 0.0, 0.3333, 0.4975], ["Si", 0.1667, 0.6667, 0.4543], ["Si", 0.3333, 0.0, 0.4543], ["Si", 0.1667, 0.1667, 0.4543], ["Si", 0.3333, 0.5, 0.4543], ["Si", 0.5, 0.8333, 0.4543], ["Si", 0.5, 0.3333, 0.4543], ["Si", 0.6667, 0.6667, 0.4543], ["Si", 0.8333, 0.0, 0.4543], ["Si", 0.6667, 0.1667, 0.4543], ["Si", 0.8333, 0.5, 0.4543], ["Si", 0.0, 0.8333, 0.4543], ["Si", 0.0, 0.3333, 0.4543], ["C", 1.0, 0.5, 0.4401], ["C", 0.1667, 0.8333, 0.4401], ["C", 0.0, 0.0, 0.4401], ["C", 0.1667, 0.3333, 0.4401], ["C", 0.3333, 0.6667, 0.4401], ["C", 0.3333, 0.1667, 0.4401], ["C", 0.5, 0.5, 0.4401], ["C", 0.6667, 0.8333, 0.4401], ["C", 0.5, 1.0, 0.4401], ["C", 0.6667, 0.3333, 0.4401], ["C", 0.8333, 0.6667, 0.4401], ["C", 0.8333, 0.1667, 0.4401], ["Si", 1.0, 0.5, 0.3967], ["Si", 0.1667, 0.8333, 0.3967], ["Si", 0.0, 0.0, 0.3967], ["Si", 0.1667, 0.3333, 0.3967], ["Si", 0.3333, 0.6667, 0.3967], ["Si", 0.3333, 0.1667, 0.3967], ["Si", 0.5, 0.5, 0.3967], ["Si", 0.6667, 0.8333, 0.3967], ["Si", 0.5, 1.0, 0.3967], ["Si", 0.6667, 0.3333, 0.3967], ["Si", 0.8333, 0.6667, 0.3967], ["Si", 0.8333, 0.1667, 0.3967], ["C", 0.1667, 0.6667, 0.3823], ["C", 0.3333, 0.0, 0.3823], ["C", 0.1667, 0.1667, 0.3823], ["C", 0.3333, 0.5, 0.3823], ["C", 0.5, 0.8333, 0.3823], ["C", 0.5, 0.3333, 0.3823], ["C", 0.6667, 0.6667, 0.3823], ["C", 0.8333, 0.0, 0.3823], ["C", 0.6667, 0.1667, 0.3823], ["C", 0.8333, 0.5, 0.3823], ["C", 0.0, 0.8333, 0.3823], ["C", 0.0, 0.3333, 0.3823], ["H", 0.1667, 0.6667, 0.3578], ["H", 0.3333, 0.0, 0.3578], ["H", 0.1667, 0.1667, 0.3578], ["H", 0.3333, 0.5, 0.3578], ["H", 0.5, 0.8333, 0.3578], ["H", 0.5, 0.3333, 0.3578], ["H", 0.6667, 0.6667, 0.3578], ["H", 0.8333, 0.0, 0.3578], ["H", 0.6667, 0.1667, 0.3578], ["H", 0.8333, 0.5, 0.3578], ["H", 0.0, 0.8333, 0.3578], ["H", 0.0, 0.3333, 0.3578], ["Si", 0.0002, 0.5023, 0.9993], ["Si", 0.1672, 0.8332, 0.0002], ["Si", 0.0056, 0.003, 0.9984], ["Si", 0.1671, 0.3345, 0.0004], ["Si", 0.335, 0.6704, 0.9995], ["Si", 0.3382, 0.1702, 0.0004], ["Si", 0.5006, 0.5011, 0.0014], ["Si", 0.6663, 0.8352, 0.0004], ["Si", 0.5043, 0.0009, 0.0005], ["Si", 0.667, 0.3326, 0.999], ["Si", 0.8295, 0.6681, 0.9994], ["Si", 0.8344, 0.1679, 0.9977], ["C", 0.1676, 0.6673, 0.0142], ["C", 0.3359, 0.0014, 0.0137], ["C", 0.1696, 0.1689, 0.0141], ["C", 0.3331, 0.5012, 0.0138], ["C", 0.5011, 0.8345, 0.015], ["C", 0.5033, 0.3355, 0.0144], ["C", 0.6662, 0.6687, 0.0152], ["C", 0.8361, 0.0021, 0.0131], ["C", 0.6693, 0.169, 0.0139], ["C", 0.8322, 0.5016, 0.0135], ["C", 0.9993, 0.8338, 0.0137], ["C", 0.0004, 0.3342, 0.0137], ["Si", 0.1667, 0.6664, 0.0573], ["Si", 0.3338, 0.0001, 0.0573], ["Si", 0.1667, 0.1667, 0.0575], ["Si", 0.3329, 0.5002, 0.0575], ["Si", 0.5001, 0.8334, 0.0578], ["Si", 0.501, 0.3336, 0.0577], ["Si", 0.667, 0.6673, 0.0579], ["Si", 0.834, 0.0005, 0.0569], ["Si", 0.6676, 0.1673, 0.0573], ["Si", 0.8329, 0.5003, 0.0571], ["Si", 0.9992, 0.8331, 0.0572], ["Si", 0.9997, 0.3331, 0.0572], ["C", 0.1667, 0.5, 0.0719], ["C", 0.3333, 0.8333, 0.0719], ["C", 0.1667, 1.0, 0.0719], ["C", 0.3333, 0.3333, 0.0719], ["C", 0.5, 0.6667, 0.0719], ["C", 0.5, 0.1667, 0.0719], ["C", 0.6667, 0.5, 0.0719], ["C", 0.8333, 0.8333, 0.0719], ["C", 0.6667, 1.0, 0.0719], ["C", 0.8333, 0.3333, 0.0719], ["C", 0.0, 0.6667, 0.0719], ["C", 0.0, 0.1667, 0.0719], ["Si", 0.1667, 0.5, 0.1153], ["Si", 0.3333, 0.8333, 0.1153], ["Si", 0.1667, 1.0, 0.1153], ["Si", 0.3333, 0.3333, 0.1153], ["Si", 0.5, 0.6667, 0.1153], ["Si", 0.5, 0.1667, 0.1153], ["Si", 0.6667, 0.5, 0.1153], ["Si", 0.8333, 0.8333, 0.1153], ["Si", 0.6667, 1.0, 0.1153], ["Si", 0.8333, 0.3333, 0.1153], ["Si", 0.0, 0.6667, 0.1153], ["Si", 0.0, 0.1667, 0.1153], ["C", 0.1667, 0.6667, 0.1297], ["C", 0.3333, 0.0, 0.1297], ["C", 0.1667, 0.1667, 0.1297], ["C", 0.3333, 0.5, 0.1297], ["C", 0.5, 0.8333, 0.1297], ["C", 0.5, 0.3333, 0.1297], ["C", 0.6667, 0.6667, 0.1297], ["C", 0.8333, 0.0, 0.1297], ["C", 0.6667, 0.1667, 0.1297], ["C", 0.8333, 0.5, 0.1297], ["C", 0.0, 0.8333, 0.1297], ["C", 0.0, 0.3333, 0.1297], ["Si", 0.1667, 0.6667, 0.1729], ["Si", 0.3333, 0.0, 0.1729], ["Si", 0.1667, 0.1667, 0.1729], ["Si", 0.3333, 0.5, 0.1729], ["Si", 0.5, 0.8333, 0.1729], ["Si", 0.5, 0.3333, 0.1729], ["Si", 0.6667, 0.6667, 0.1729], ["Si", 0.8333, 0.0, 0.1729], ["Si", 0.6667, 0.1667, 0.1729], ["Si", 0.8333, 0.5, 0.1729], ["Si", 0.0, 0.8333, 0.1729], ["Si", 0.0, 0.3333, 0.1729], ["C", 1.0, 0.5, 0.1872], ["C", 0.1667, 0.8333, 0.1872], ["C", 0.0, 0.0, 0.1872], ["C", 0.1667, 0.3333, 0.1872], ["C", 0.3333, 0.6667, 0.1872], ["C", 0.3333, 0.1667, 0.1872], ["C", 0.5, 0.5, 0.1872], ["C", 0.6667, 0.8333, 0.1872], ["C", 0.5, 1.0, 0.1872], ["C", 0.6667, 0.3333, 0.1872], ["C", 0.8333, 0.6667, 0.1872], ["C", 0.8333, 0.1667, 0.1872], ["Si", 1.0, 0.5, 0.2305], ["Si", 0.1667, 0.8333, 0.2305], ["Si", 0.0, 0.0, 0.2305], ["Si", 0.1667, 0.3333, 0.2305], ["Si", 0.3333, 0.6667, 0.2305], ["Si", 0.3333, 0.1667, 0.2305], ["Si", 0.5, 0.5, 0.2305], ["Si", 0.6667, 0.8333, 0.2305], ["Si", 0.5, 1.0, 0.2305], ["Si", 0.6667, 0.3333, 0.2305], ["Si", 0.8333, 0.6667, 0.2305], ["Si", 0.8333, 0.1667, 0.2305], ["C", 0.1667, 0.6667, 0.245], ["C", 0.3333, 0.0, 0.245], ["C", 0.1667, 0.1667, 0.245], ["C", 0.3333, 0.5, 0.245], ["C", 0.5, 0.8333, 0.245], ["C", 0.5, 0.3333, 0.245], ["C", 0.6667, 0.6667, 0.245], ["C", 0.8333, 0.0, 0.245], ["C", 0.6667, 0.1667, 0.245], ["C", 0.8333, 0.5, 0.245], ["C", 0.0, 0.8333, 0.245], ["C", 0.0, 0.3333, 0.245], ["H", 0.1667, 0.6667, 0.2694], ["H", 0.3333, 0.0, 0.2694], ["H", 0.1667, 0.1667, 0.2694], ["H", 0.3333, 0.5, 0.2694], ["H", 0.5, 0.8333, 0.2694], ["H", 0.5, 0.3333, 0.2694], ["H", 0.6667, 0.6667, 0.2694], ["H", 0.8333, 0.0, 0.2694], ["H", 0.6667, 0.1667, 0.2694], ["H", 0.8333, 0.5, 0.2694], ["H", 0.0, 0.8333, 0.2694], ["H", 0.0, 0.3333, 0.2694], ["O", 0.773, 0.684, 0.7384], ["Si", 0.1317, 0.1939, 0.8721], ["O", 0.8205, 0.1721, 0.665], ["Hf", 0.1134, 0.1211, 0.6987], ["O", 0.6447, 0.3761, 0.8264], ["Hf", 0.7514, 0.7667, 0.6949], ["N", 0.9683, 0.8585, 0.792], ["O", 0.0192, 0.6661, 0.7198], ["N", 0.8343, 0.1643, 0.9577], ["O", 0.0075, 0.1423, 0.9016], ["O", 0.507, 0.0207, 0.6659], ["O", 0.5482, 0.3915, 0.7608], ["Si", 0.3932, 0.015, 0.8043], ["O", 0.2303, 0.8462, 0.8636], ["O", 0.3335, 0.1555, 0.6634], ["N", 0.2843, 0.312, 0.8922], ["Hf", 0.4748, 0.8244, 0.9305], ["Hf", 0.3654, 0.1876, 0.7524], ["O", 0.5732, 0.6526, 0.9129], ["O", 0.0565, 0.225, 0.7262], ["O", 0.1598, 0.8316, 0.9633], ["O", 0.1065, 0.4025, 0.7825], ["N", 0.0213, 0.0117, 0.9585], ["O", 0.3829, 0.8561, 0.7223], ["O", 0.5444, 0.6411, 0.7111], ["O", 0.1799, 0.8383, 0.6642], ["O", 0.137, 0.4652, 0.9004], ["O", 0.5648, 0.2256, 0.8904], ["Hf", 0.7821, 0.0511, 0.8612], ["O", 0.9309, 0.9281, 0.7175], ["O", 0.4791, 0.4493, 0.6649], ["N", 0.3751, 0.8548, 0.7956], ["O", 0.2368, 0.2513, 0.7788], ["O", 0.3397, 0.4876, 0.7443], ["Hf", 0.7344, 0.707, 0.8737], ["O", 0.8156, 0.6704, 0.6659], ["O", 0.9622, 0.5014, 0.8532], ["O", 0.1623, 0.3291, 0.9615], ["Si", 0.4661, 0.2969, 0.683], ["O", 0.3509, 0.3038, 0.7095], ["Hf", 0.5159, 0.9294, 0.7562], ["Si", 0.6415, 0.6604, 0.9472], ["O", 0.6747, 0.8454, 0.6643], ["O", 0.8769, 0.57, 0.7864], ["N", 0.2398, 0.5611, 0.8428], ["O", 0.9853, 0.5092, 0.6667], ["Si", 0.0115, 0.5236, 0.704], ["O", 0.8412, 0.2984, 0.7898], ["Hf", 0.0966, 0.0743, 0.8097], ["Si", 0.2614, 0.4169, 0.7762], ["Hf", 0.1427, 0.6459, 0.8765], ["O", 0.5236, 0.0004, 0.9632], ["O", 0.6684, 0.3269, 0.9604], ["Si", 0.8614, 0.6871, 0.8072], ["O", 0.8703, 0.3705, 0.7183], ["O", 0.1787, 0.0842, 0.8534], ["O", 0.4295, 0.9764, 0.9123], ["Hf", 0.9069, 0.2222, 0.7533], ["O", 0.3513, 0.7074, 0.8967], ["N", 0.6863, 0.0007, 0.9038], ["N", 0.2044, 0.0122, 0.726], ["N", 0.9897, 0.4969, 0.9604], ["Hf", 0.7391, 0.3788, 0.8653], ["O", 0.802, 0.2359, 0.8488], ["O", 0.862, 0.8403, 0.9073], ["O", 0.9193, 0.0816, 0.7851], ["O", 0.6328, 0.9276, 0.8289], ["Hf", 0.3236, 0.9574, 0.6946], ["O", 0.0011, 0.0055, 0.6629], ["Hf", 0.5659, 0.6014, 0.7569], ["O", 0.3459, 0.6463, 0.6647], ["O", 0.4978, 0.1911, 0.7103], ["Hf", 0.6999, 0.3681, 0.7859], ["Hf", 0.3487, 0.5283, 0.8803], ["O", 0.0115, 0.6664, 0.9101], ["Hf", 0.8364, 0.9954, 0.9342], ["N", 0.8058, 0.6654, 0.9586], ["Hf", 0.3507, 0.0463, 0.8775], ["Hf", 0.0101, 0.356, 0.9347], ["Hf", 0.0402, 0.8494, 0.9315], ["Hf", 0.8314, 0.5091, 0.9344], ["O", 0.5124, 0.515, 0.9638], ["O", 0.398, 0.5281, 0.7972], ["O", 0.6284, 0.3233, 0.6656], ["Hf", 0.6318, 0.1512, 0.9272], ["O", 0.8288, 0.3372, 0.91], ["O", 0.8518, 0.6621, 0.8438], ["N", 0.5803, 0.7941, 0.7729], ["O", 0.5359, 0.6558, 0.8543], ["O", 0.7276, 0.5258, 0.8947], ["O", 0.5107, 0.1271, 0.7755], ["Hf", 0.2143, 0.1955, 0.9347], ["Hf", 0.4301, 0.7168, 0.8184], ["O", 0.1796, 0.3218, 0.6666], ["O", 0.3497, 0.1887, 0.9632], ["Hf", 0.3214, 0.5006, 0.6966], ["O", 0.4509, 0.086, 0.8369], ["N", 0.7075, 0.0885, 0.7344], ["Hf", 0.9942, 0.8125, 0.7434], ["O", 0.1953, 0.0228, 0.9107], ["N", 0.0432, 0.213, 0.8415], ["O", 0.6987, 0.6637, 0.7989], ["O", 0.842, 0.904, 0.846], ["Hf", 0.7623, 0.8844, 0.7997], ["O", 0.3467, 0.6847, 0.9624], ["Hf", 0.698, 0.1896, 0.6961], ["O", 0.1555, 0.5191, 0.7114], ["O", 0.2656, 0.0489, 0.7926], ["N", 0.661, 0.8231, 0.96], ["Hf", 0.0122, 0.3776, 0.8262]]}, "definitions": "The barrier for holes is the channel's valence edge less the insulator's, and that for electrons is the insulator's conduction edge less the channel's. By our own rule, the glass's valence edge passes over one filled level for every 20 anions, which in oxides usually puts it 0.2 to 0.7 eV under the highest, and with nitrogen can put it further. Its conduction edge passes over up to as many empty levels that are spread over fewer than ten atoms.", "run_times": ["r²SCAN and HSE06 on the channel's crystal (8 atoms): 8 s on 16 vCPUs (Intel Xeon).", "melt, quench and vibrations of the glass with PET-MAD, 6 runs (99 atoms): 924 to 2,653 s each on 4 vCPUs (AMD EPYC, Intel Xeon).", "r²SCAN relaxation of the glass in the DFT code, 6 runs (99 atoms): 152 to 981 s each on 16 vCPUs (AMD EPYC, Intel Xeon).", "levels of the glass in the DFT code, once with HSE06 and twice with dielectric-dependent PBE0, 6 runs (99 atoms): 371 to 793 s each on 16 vCPUs (AMD EPYC, Intel Xeon).", "melt and quench of the insulator on the channel with PET-MAD, 10 runs (278 atoms): 1,328 to 3,536 s each on 16 vCPUs (AMD EPYC).", "r²SCAN relaxation of the stack in the DFT code, 10 runs (374 atoms): 224 to 483 s each on 16 vCPUs (AMD EPYC, Intel Xeon)."]}